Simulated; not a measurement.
{"formula": "CuCo2O4", "space_group": "Cm", "property": "magnetic ground state among collinear orders", "method": {"name": "r²SCAN+U (U = 3 eV on Cu and 2.3 eV on Co)", "program": "dft", "known_error": "On oxides and halides with a U in our tests, it told rightly whether a magnet has a net moment or is an antiferromagnet in 158 of 184, missed measured ordered moments by 0.3 μB on average, and gave an order to 10 of 11 that really have none. Its competing phases and elements may have used any of our builds. Put on one zero, their energies agreed within 0.13 meV per atom in nine of ten, but about one magnetic run in fifty ended in another state."}, "notes": ["The moments are spins alone, and a site's is that within a sphere whose radius is about 0.4 of its atom's shortest bond.", "A label such as Cu1 counts that element's sites, in the structure's order.", "In our tests on ten oxides and oxychlorides of divalent Cu, the gap in r²SCAN with a U missed measured ones by 0.4 eV on average, and was from 1.0 too narrow to 0.4 too wide.", "Where Cu is beyond divalent, the gap and the moments can be false: r²SCAN with a U gave both to LaCuO₃, whose films are paramagnetic metals (Wang et al., arXiv:2504.07369, 2025).", "With a U, an order of the d orbitals can distort a crystal far more than it really does."], "caution": "Some of these results are doubtful; see the notes after them.", "values": {"magnetic_order": "antiferromagnetic", "kind_of_order_is_decided_in_this_method": true, "net_moment_μB_per_formula_unit": 0.0, "site_moments_μB": {"Cu1": [0.94, -0.94], "Cu2": [0.67, -0.67], "Co2": [2.44, -2.44], "O1": [0.06, -0.06], "O4": [0.03, -0.03], "O5": [0.2, -0.2], "O2": [0.04, -0.04], "O6": [0.1, -0.1], "O3": [0.18, -0.18]}, "list_of_orders": [{"order": "the ground state's order (spins opposed in none of the Co2–Cu1 pairs at 3.27 Å, all at 3.39 Å and none at 5.16 Å)", "energy_meV_per_magnetic_atom": -32}, {"order": "spins opposed in all of the Co2–Cu1 pairs at 3.27 Å, all at 3.39 Å and none at 5.16 Å", "energy_meV_per_magnetic_atom": -29}, {"order": "spins opposed in all of the Co2–Cu1 pairs at 3.27 Å, half at 3.39 Å and none at 5.16 Å", "energy_meV_per_magnetic_atom": -28}, {"order": "spins opposed in all of the Co2–Cu1 pairs at 3.27 Å, half at 3.39 Å and all at 5.16 Å", "energy_meV_per_magnetic_atom": -27}, {"order": "parallel spins on Cu1 and Co2 with Cu2 opposed", "energy_meV_per_magnetic_atom": 0}]}, "structure": {"cell": {"a": 9.769, "b": 5.782, "c": 5.867, "beta": 126.47}, "sites": [["Cu", "2a", 0, 0, 0], ["Cu", "2a", 0.3644, 0, 0.1144], ["Co", "2a", 0.0012, 0, 0.4998], ["Co", "2a", 0.6266, 0, 0.8742], ["Co", "4b", 0.2509, 0.2507, 0.4989], ["O", "2a", 0.2469, 0, 0.7089], ["O", "2a", 0.2512, 0, 0.2884], ["O", "2a", 0.7532, 0, 0.7142], ["O", "2a", 0.7599, 0, 0.2898], ["O", "4b", 0.0077, 0.2201, 0.2652], ["O", "4b", 0.4916, 0.2788, 0.7327]], "relaxed_in": "r²SCAN+U (U = 3 eV on Cu and 2.3 eV on Co)", "starting_structure": "a calculated one from the Alexandria database"}, "ground_state": {"method": "r²SCAN+U", "program": "dft", "energy_above_hull_meV_per_atom": 30}, "notes_on_the_results": {"notes": ["By their coarse meshes of k-points, the list's energies can be several meV off.", "The crystal's relaxation began in space group R3m with 14 atoms in the primitive cell, and didn't keep that symmetry.", "Another structure of this formula, one from the Materials Project in space group I4_1/amd, lies 28 meV per atom below the crystal.", "Spins are opposed in all of the Cu1–Cu2 pairs at 3.21 Å and in none of the Co2–Cu1 pairs at 3.26 Å. The spins form (1 0 −1) layers 1.5 Å apart, two up and two down.", "This is the lowest state found from 34 collinear starts. The list's distances and energies, per magnetic atom, are from rougher runs with fewer k-points, on the structure relaxed from parallel spins. With the two compared states relaxed and with the full k-points, this state lies 33 meV per magnetic atom below the state whose large Cu and Co spins are parallel. The list leaves out further states, from −23 up. The atoms that count as magnetic here are all of the Cu and 1/4 of the Co.", "The electrons with a U may settle in several states, and this is the lowest that a search found in this cell. The orbitals with a U have less symmetry than the starting structure, and the atoms were free to follow. A run that starts from free atoms' orbitals, with high parallel spins, ends instead in a metal. That lies 157 meV per atom above the lowest state that a search of the orbitals finds, with both on a starting guess that a learned potential had relaxed and DFT hadn't."]}}